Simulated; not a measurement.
{"formula": "Th5Ge4As", "space_group": "I4/m", "property": "orbital make-up of the electronic states", "method": {"name": "r²SCAN, with Löwdin's projections of the states", "program": "our DFT code", "known_error": "In our tests on 61 crystals, our DFT code and VASP agreed within 0.05 eV on a centre and 1 point on a share nine times in ten, but another choice of orbitals often changes a share by 10 to 60% of itself, and typically moves a centre by 0.1 eV, or by 0.3 for an early metal's d and 0.7 for a metal's p."}, "notes": ["Our DFT code projects the states on free atoms' orbitals, made orthogonal by Löwdin's method, and our own script averages over energy, so counts and shares are approximate.", "A shell's centre is the mean energy of the middle 80% of its filled states, over all its element's atoms, and its marks are the means around their 10% and 90% points. Its count includes its share of the bonds, so a formally empty shell has one too.", "Energies are from the Fermi level, and states are counted down to −12 eV, or −17 for Th 6d, Ge 4s, Ge 4p, As 4s and As 4p. A shell may have gaps between its marks, so its centre is a mean and needn't be a level. Weight in a distant band can pull a mark far out, and the centre too.", "Densities of states are of both spins, and are converged to about 5%, except beside narrow peaks and in dips. Those at the Fermi level are averaged over about 0.1 eV, so beside a steep edge they take in its tail.", "The rest of the states lies in shells that aren't named, such as most elements' outer s, or in no orbital, as between the atoms. Most metals' empty p shells aren't projected on, so their neighbours' counts and shares take in part of that weight.", "The d shell of Th is wide enough to take in part of the neighbours' states, so its weight in the filled states and at the Fermi level can be too high.", "The f shell of Th is empty in the free atom, so its count is mixed in from other states, and its weight in the filled states and at the Fermi level depends much on the projection.", "These states are calculated without spin–orbit coupling, which would split Th 5f and Th 6d."], "structure": {"cell": {"a": 9.62, "c": 6.079}, "sites": [["Th", "2a", 0, 0, 0], ["Th", "8h", 0.1987, 0.3998, 0], ["Ge", "8h", 0.1004, 0.7012, 0], ["As", "2b", 0, 0, 0.5]], "relaxed_in": "r²SCAN", "starting_structure": "a calculated one from the Alexandria database"}, "values": {"filled_shells": {"Th 6d": {"electrons_per_atom": 2.6, "centre_eV": null, "lower_mark_eV": null, "upper_mark_eV": -1.0}, "Th 5f": {"electrons_per_atom": 0.4, "centre_eV": -1.45, "lower_mark_eV": -4.7, "upper_mark_eV": -0.3}, "Ge 4s": {"electrons_per_atom": 1.3, "centre_eV": -7.89, "lower_mark_eV": -8.4, "upper_mark_eV": -6.6}, "Ge 4p": {"electrons_per_atom": 3.0, "centre_eV": -1.71, "lower_mark_eV": -3.1, "upper_mark_eV": -0.8}, "As 4s": {"electrons_per_atom": 1.5, "centre_eV": -10.75, "lower_mark_eV": -11.0, "upper_mark_eV": -9.9}, "As 4p": {"electrons_per_atom": 3.7, "centre_eV": -2.86, "lower_mark_eV": -3.8, "upper_mark_eV": -1.8}}, "states_at_the_fermi_level_per_eV_per_atom": 0.32, "mean_states_per_eV_per_atom_in_ranges_from_the_fermi_level": {"−1.5 to 0 eV": 0.82, "−0.3 to 0 eV": 0.27, "0 to 0.3 eV": 0.38, "0 to 1.5 eV": 0.72}, "shares_at_the_fermi_level_percent": {"Th 6d": 45, "Th 5f": 26, "Ge 4p": 22, "As 4p": 2, "the rest": 3}, "states_at_the_fermi_level_per_eV_per_atom_of_its_element": {"Th 6d": 0.29, "Th 5f": 0.17, "Ge 4s": 0.004, "Ge 4p": 0.18, "As 4s": 0.003, "As 4p": 0.078}}, "ground_state": {"method": "r²SCAN", "program": "our DFT code", "energy_above_hull_meV_per_atom": 0, "magnetic_order": "none"}, "notes_on_the_results": {"notes": ["Part of Th 6d lies far down, among the s bands, which pull its lower mark down to −7.2 eV, and can pull its centre too, which comes out at −2.33 eV, so neither is given as a value.", "Within 1.5 eV of the Fermi level the density of states, per eV and atom and averaged over about 0.1 eV, is highest (2.26) at −1.40 eV. It stays above half of that from −1.83 to −1.12 eV, which reaches beyond those 1.5 eV. Within 1.5 eV of the Fermi level it is lowest (0.20) at −0.40 eV."]}, "run_times": {"this_property": ["Our DFT code, r²SCAN single point with density of states (10 atoms, 7×7×7 k-mesh, 13×13×13 k-mesh for the density of states): 26 s on 16 vCPUs (AMD EPYC)."]}}